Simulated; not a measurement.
{"formula": "Mg3Au2", "space_group": "P-3m1", "property": "Mössbauer parameters", "of": {"nucleus": "197Au"}, "method": {"name": "r²SCAN", "program": "dft", "known_error": "Those of linear gold(I) were 11 to 38% too small, and those of square-planar gold(III) up to 1.9 mm/s off, most of all where the measured one is near zero."}, "notes": ["Spin–orbit coupling is left out, which can move the gradients at and beside Au. In our tests it moved some heavy elements' by next to nothing, and Bi's in Bi₂Se₃ by over half.", "The line was fitted to shifts from −1.47 to +2.45 mm/s, so one outside that range may be further off."], "caution": "The crystal's structure or ground state is in some doubt; see the notes after the results.", "values": {"sites": {"Au": {"isomer_shift_mm_per_s": null, "quadrupole_splitting_mm_per_s": -0.7, "Vzz_1e21_V_per_m2": -6.61, "asymmetry": 0, "Vzz_axis": "along c (towards a neighbouring Mg)"}}}, "structure": {"cell": {"a": 4.54, "c": 5.589}, "sites": [["Mg", "1a", 0, 0, 0], ["Mg", "2d", "1/3", "2/3", 0.3468], ["Au", "2d", "1/3", "2/3", 0.8363]], "relaxed_in": "r²SCAN", "starting_structure": "a calculated one from the Alexandria database"}, "ground_state": {"method": "r²SCAN", "program": "dft", "energy_above_hull_meV_per_atom": 12, "magnetic_order": "none"}, "notes_on_the_results": {"notes": ["The parameters are for atoms at rest. Velocities are for the γ ray of 77.3 keV. The splitting has the sign of eQVzz, for the ground level's tabulated quadrupole moment Q of +547 mb (Stone, IAEA, INDC(NDS)-0833, 2021).", "At Au the isomer shift comes out as +5.31 mm/s.", "At Au, a coarser mesh of k-points changes the quadrupole splitting by 0.06 mm/s.", "By Löwdin's projections in the DFT code, Au's d orbitals hold 9.84 electrons, and dxy + dx²−y² − (dxz + dyz)/2 − dz² is 0.00, with z along the axis of Vzz. These counts move charge from anions to cations, so they compare only between sites with like neighbours, and to about 0.03 electron. A positive imbalance makes Vzz more positive, but uneven p orbitals, which aren't counted, often outweigh it.", "The isomer shift is against a source in Pt, from the density at the nucleus by a straight line that is fitted to the measured shifts of 12 sites. It misses those by nearly a fifth of their range, so the shift isn't given as a value.", "The remaining notes are on the crystal's structure and ground state.", "Learned potentials relaxed some other structures of this formula and put them higher, and DFT didn't calculate them, so one may still be lower."]}, "run_times": {"this_property": ["r²SCAN single point with electric field gradients (5 atoms, 3,888 k-points): 15 s on 4 vCPUs (AMD EPYC).", "r²SCAN single point with electric field gradients on a coarser k-mesh as a check (5 atoms, 2,304 k-points): 38 s on 4 vCPUs (Intel Xeon).", "r²SCAN single point (5 atoms, 972 k-points): 14 s on 4 vCPUs (AMD EPYC).", "Together these used 4.5 vCPU-minutes."]}}